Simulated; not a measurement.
{"formula": "IrAl0.233Y0.767", "space_group": "Pm-3m", "property": "random alloy", "of": {"alloy": "IrAl1-xYx", "x": 0.767}, "method": {"name": "r²SCAN on a special quasirandom cell of 60 atoms, at 0 K and without the entropy of mixing", "program": "The DFT code, and icet 4.0 for the arrangement", "known_error": "We have no test on such alloys, and in our tests on eight alloys of two metals, the mixing energy missed the measured or fitted one by 17 meV per atom on average, and by 48 in Cu–Au."}, "notes": ["Those differ slightly, which adds to the error of any difference between the runs, and can by itself fail a check.", "The cell's spins were started in the antiferromagnetic order that was found for YIr. No other start was tried, so a lower state may exist, and a real alloy's spins may be disordered. The mixing energy is taken from each end member's own lowest state, which for IrAl has no moments.", "The distances are means over each shared site's 8 nearest atoms.", "Our list of phases has no other structure of this formula, so none was compared."], "values": {"mixing_energy_meV_per_atom": 119.9, "interaction_parameter_eV_per_shared_site": 1.34, "formation_energy_eV_per_atom": -0.784, "net_spin_moment_μB_per_atom": 0.0, "density_g_per_cm3": 12.02, "volume_Å3_per_atom": 18.43, "volume_above_vegards_law_percent": 1.1, "mean_nearest_neighbour_distances_Å": {"Ir–Al": 2.77, "Ir–Y": 2.92}}, "structure": {"cell": {"a": 3.33}, "sites": [["Ir", "1a", 0, 0, 0], [{"Al": 0.233, "Y": 0.767}, "1b", 0.5, 0.5, 0.5]], "relaxed_in": "r²SCAN", "starting_structure": "one between the relaxed IrAl and YIr, both begun in the structure of IrAl, which is a calculated one from the Materials Project"}, "ground_state": {"method": "r²SCAN", "program": "dft", "energy_above_hull_meV_per_atom": 162}, "notes_on_the_results": {"notes": ["Among measured and predicted phases the hull is of Y2Ir3Al (R-3m), Y4Ir3 (R-3m) and YIr2 (Fd-3m), and lies 42 meV per atom below the end members in this structure, from which the mixing energy is taken.", "The mixing energy takes the end members on the cell's own k-points, and would be 120.0 meV per atom with them on their usual meshes. In our tests on small cells of metals, the k-points left errors of up to 4 meV per atom in the mixing energy.", "The cell ended with next to no moment.", "The structure is the supercell's average, in IrAl's symmetry, and the atoms lie up to 0.36 Å from its sites. A learned potential took the relaxation's first steps, and DFT finished it.", "The formation energy is relative to fcc Ir, hcp Y (ferromagnetic in r²SCAN, unlike the real metal; the moments lower it by about 40 meV per atom) and fcc Al."]}, "run_times": {"this_property": ["r²SCAN single point, 16 runs: from 3 s (2 atoms, 500 k-points, spin-polarised) to 22 s (2 atoms, 2,880 k-points) on 4 vCPUs (AMD EPYC), summing to 1.7 min.", "r²SCAN single point, 2 runs: 33 s (4 atoms, 1,440 k-points, spin-polarised) and 4.2 min (60 atoms, 96 k-points) on 16 vCPUs (AMD EPYC).", "r²SCAN relaxation, 10 runs: from 4 s (2 atoms, 3,456 k-points, 5 steps) to 19 s (4 atoms, 486 k-points, spin-polarised, 8 steps) on 4 vCPUs (AMD EPYC), summing to 1.8 min.", "r²SCAN relaxation (4 atoms, 2,744 k-points, spin-polarised, 5 steps): 15 s on 16 vCPUs (AMD EPYC).", "r²SCAN single point with band energies, 3 runs: from 3 s (2 atoms, 1,458 k-points, bands at 288 k-points) to 25 s (4 atoms, 2,744 k-points, bands at 64 k-points, spin-polarised) on 4 vCPUs (AMD EPYC), summing to 47 s.", "r²SCAN single point with band energies, 2 runs (4 atoms, 2,744 k-points, spin-polarised): 12 s (bands at 256 k-points) and 17 s (bands at 813 k-points) on 16 vCPUs (AMD EPYC).", "r²SCAN single point with density of states (2 atoms, 5,324 k-points): 5 s on 4 vCPUs (AMD EPYC).", "r²SCAN+SOC single point with density of states (2 atoms, 5,324 k-points): 5 s on 4 vCPUs (AMD EPYC).", "The learned potential PET-MAD, first guess at the structure, which DFT may not use (2 atoms): 15 s on 4 vCPUs (AMD EPYC).", "r²SCAN single point, 5 runs (spin-polarised, light settings): from 5 s (4 atoms, 8×8×8 k-mesh) to 19 s (8 atoms, 432 k-points) on 4 vCPUs (AMD EPYC), summing to 56 s.", "The learned potential PET-OMat, relaxations of the shaken end members, with the choice of their supercell (60 atoms): 22 s on 4 vCPUs (AMD EPYC).", "icet and the learned potential PET-OMat, search for a special quasirandom structure, and its relaxation to start DFT from (60 atoms): 46 s on 4 vCPUs (AMD EPYC).", "r²SCAN relaxation, 2 runs (60 atoms, 48 k-points, spin-polarised, 7 steps): 1.8 to 2.0 h each on 16 vCPUs (AMD EPYC).", "Together these used 62 vCPU-hours.", "Of these, the runs added for a random alloy's supercell (methods run: r²SCAN, a learned potential) used 62 vCPU-hours.", "A calculation may also rest on runs that weren't added for it.", "Its runs, timed or not, include those on its pure end members."]}}